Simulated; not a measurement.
{"formula": "ZrSi", "space_group": "Pnma", "property": "relaxed structure and ground state", "method": {"name": "PBE", "program": "dft", "in_general": "The crystal is relaxed with density functional theory in a plane-wave PAW code, using PBE, a GGA functional, with spin. DFT starts from a learned potential's guess (PET-MAD or PET-OMat) where that lies near the starting structure, and from the starting structure too where the guess goes far. A few collinear magnetic orders are tried wherever a moment survives, and the relaxation keeps the starting symmetry unless such an order lowers it. All this is at 0 K, for perfectly ordered crystals, without zero-point energy, spin–orbit coupling, a Hubbard U or long-range dispersion forces."}, "values": {"volume_Å3_per_atom": 17.75, "density_g_per_cm3": 5.58, "formation_energy_eV_per_atom": -0.945, "band_gap_eV": 0.0, "magnetic_order": "none"}, "structure": {"cell": {"a": 7.015, "b": 3.803, "c": 5.323}, "sites": [["Zr", "4c", 0.1758, 0.25, 0.1255], ["Si", "4c", 0.0429, 0.25, 0.6384]], "relaxed_in": "PBE", "starting_structure": "a calculated one from the Materials Project", "before_relaxation": {"space_group": "Pnma", "cell": {"a": 7.007, "b": 3.793, "c": 5.317}, "sites": [["Zr", "4c", 0.1752, 0.25, 0.1246], ["Si", "4c", 0.0427, 0.25, 0.6369]]}}, "notes_on_the_results": {"notes": ["Relaxed ZrSi: space group Pnma, 8 atoms in the primitive cell, 17.75 Å³ per atom, 5.58 g/cm³", "Neighbours: Zr has 7 Si at 2.74 to 2.93 Å and 6 Zr (2 at 3.39 and 4 at 3.43 Å). Si has 2 Si at 2.48 Å (100° apart) and 7 Zr at 2.74 to 2.93 Å.", "Formation energy: −0.945 eV per atom, from hcp Zr (space group P6_3/mmc) and Si (space group Fd-3m).", "Magnetism: no moments. No lower state came from starting with parallel spins.", "Band gap (PBE): none, as the valence and conduction bands overlap, by at least 0.63 eV. The density of states at the Fermi level, averaged over about 0.1 eV, is 0.25 per eV per atom."]}, "run_times": {"this_calculation": ["PBE single point, 5 runs (8 atoms): from 6 s (72 k-points, spin-polarised) to 10 s (630 k-points) on 4 vCPUs (Intel Xeon), summing to 37 s.", "PBE relaxation (8 atoms, 280 k-points, 5 steps): 11 s on 4 vCPUs (Intel Xeon).", "PBE single point with band energies, 3 runs (8 atoms, 320 k-points): from 6 s (bands at 30 k-points) to 13 s (bands at 282 k-points) on 4 vCPUs, summing to 26 s.", "PBE single point with band energies (8 atoms, 320 k-points, bands at 852 k-points): 8 s on 16 vCPUs (AMD EPYC).", "Together these used 7.1 vCPU-minutes."]}}